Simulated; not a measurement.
{"formula": "AgGaTeS", "space_group": "Cc", "property": "effective masses", "method": {"name": "r²SCAN+rVV10 without spin–orbit coupling or phonons, as the bare bands' conductivity masses, averaged over each edge's carriers at 300 K", "program": "The DFT code and BoltzTraP2 26.3.1", "known_error": "In our tests against HSE06 with spin–orbit coupling, r²SCAN's mean masses were 8% off for the electrons of 12 semiconductors and 13% off for the holes of nine, which were mostly too light."}, "notes": ["A carrier's mass is the harmonic mean over directions.", "The distance to the next band is the least at one k-point, among the states within 0.1 eV of the edge.", "Spin–orbit coupling on its heavy atoms can change the masses markedly.", "The remaining notes are on the crystal's structure and ground state.", "r²SCAN+rVV10 puts Cu's and Ag's filled d levels too high, so such a compound's gap is typically 0.6 to 1.1 eV too narrow, and can close."], "values": {"electron_mass_mₑ": 0.14, "electron_masses_by_direction_mₑ": {"at 3° from the normal to the ab plane": 0.13, "at 3° from a": 0.14, "along b": 0.15}, "electron_density_of_states_mass_mₑ": 0.13, "effective_density_of_conduction_states_at_300_K_per_cm3": 1.2e+18, "conduction_bottom_at": "Γ", "distance_to_the_next_conduction_band_eV": 1.21, "hole_mass_mₑ": 0.42, "hole_masses_by_direction_mₑ": {"at 23° from the normal to the bc plane": 0.2, "along b": 0.79, "at 23° from c": 1.1}, "hole_density_of_states_mass_mₑ": 0.5, "effective_density_of_valence_states_at_300_K_per_cm3": 8.8e+18, "valence_top_at": "Γ", "distance_to_the_next_valence_band_eV": 0.28}, "structure": {"cell": {"a": 8.519, "b": 8.545, "c": 6.87, "beta": 125.84}, "sites": [["Ag", "4a", 0, 0.152, 0], ["Ga", "4a", 0.0377, 0.3894, 0.5004], ["Te", "4a", 0.1611, 0.1314, 0.7473], ["S", "4a", 0.1377, 0.3969, 0.253]], "relaxed_in": "r²SCAN+rVV10", "starting_structure": "a calculated one, made by putting other elements into a structure from the Materials Project or the Crystallography Open Database and relaxing it with the learned potential PET-OMat"}, "ground_state": {"method": "r²SCAN+rVV10", "program": "dft", "energy_above_hull_meV_per_atom": 27, "magnetic_order": "none"}, "run_times": {"this_property": ["r²SCAN+rVV10 single point with band energies, 5 runs (8 atoms, 48 k-points): from 10 s (bands at 88 k-points) to 19 s (bands at 265 k-points) on 16 vCPUs (AMD EPYC), summing to 72 s.", "BoltzTraP2, band interpolation and Boltzmann transport (8 atoms, 4 bands, 613 irreducible k-points): 7 s on 4 vCPUs (Intel Xeon).", "Together these used 20 vCPU-minutes."]}}